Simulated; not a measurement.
{"formula": "Ba2PtGe", "space_group": "Amm2", "property": "orbital make-up of the electronic states", "method": {"name": "r²SCAN, with Löwdin's projections of the states", "program": "our DFT code", "known_error": "In our tests on 61 crystals, our DFT code and VASP agreed within 0.05 eV on a centre and 1 point on a share nine times in ten, but another choice of orbitals often changes a share by 10 to 60% of itself, and typically moves a centre by 0.1 eV, or by 0.3 for an early metal's d and 0.7 for a metal's p."}, "notes": ["Our DFT code projects the states on free atoms' orbitals, made orthogonal by Löwdin's method, and our own script averages over energy, so counts and shares are approximate.", "A shell's centre is the mean energy of the middle 80% of its filled states, over all its element's atoms, and its marks are the means around their 10% and 90% points. Its count includes its share of the bonds, so a formally empty shell has one too.", "Energies are from the Fermi level, and states are counted down to −12 eV, or −17 for Ba 5p, Ge 4s and Ge 4p. A shell may have gaps between its marks, so its centre is a mean and needn't be a level. Weight in a distant band can pull a mark far out, and the centre too.", "Densities of states are of both spins, and are converged to about 5%, except beside narrow peaks and in dips. Those at the Fermi level are averaged over about 0.1 eV, so beside a steep edge they take in its tail.", "The rest of the states lies in shells that aren't named, such as most elements' outer s, or in no orbital, as between the atoms. Most metals' empty p shells aren't projected on, so their neighbours' counts and shares take in part of that weight.", "The empty d shell of Ba is projected on for the shares, and not for the counts.", "The d shell of Ba is wide enough to take in part of the neighbours' states, so its weight at the Fermi level can be too high.", "These states are calculated without spin–orbit coupling, which would split Ba 5p and Pt 5d."], "structure": {"cell": {"a": 4.64, "b": 5.045, "c": 10.918}, "sites": [["Ba", "2a", 0, 0, 0], ["Ba", "2b", 0.5, 0, 0.2962], ["Pt", "2a", 0, 0, 0.6957], ["Ge", "2b", 0.5, 0, 0.6082]], "relaxed_in": "r²SCAN", "starting_structure": "a calculated one from the Alexandria database"}, "values": {"filled_shells": {"Ba 5p": {"electrons_per_atom": 6.0, "centre_eV": -14.13, "lower_mark_eV": -14.5, "upper_mark_eV": -13.8}, "Pt 5d": {"electrons_per_atom": 9.3, "centre_eV": -3.0, "lower_mark_eV": -3.9, "upper_mark_eV": -2.0}, "Ge 4s": {"electrons_per_atom": 1.7, "centre_eV": -8.24, "lower_mark_eV": -9.1, "upper_mark_eV": -4.1}, "Ge 4p": {"electrons_per_atom": 3.8, "centre_eV": -2.01, "lower_mark_eV": -4.9, "upper_mark_eV": -0.4}}, "states_at_the_fermi_level_per_eV_per_atom": 0.42, "mean_states_per_eV_per_atom_in_ranges_from_the_fermi_level": {"−1.5 to 0 eV": 0.62, "−0.3 to 0 eV": 0.49, "0 to 0.3 eV": 0.49, "0 to 1.5 eV": 0.72}, "shares_at_the_fermi_level_percent": {"Ba 5d": 49, "Ge 4p": 24, "Pt 5d": 12, "the rest": 15}, "states_at_the_fermi_level_per_eV_per_atom_of_its_element": {"Ba 5d": 0.41, "Pt 5d": 0.2, "Ge 4s": 0.006, "Ge 4p": 0.4}}, "ground_state": {"method": "r²SCAN", "program": "our DFT code", "energy_above_hull_meV_per_atom": 60, "magnetic_order": "none"}, "notes_on_the_results": {"notes": ["Within 1.5 eV of the Fermi level the density of states, per eV and atom and averaged over about 0.1 eV, is highest (1.22) at +1.45 eV. Within 1.5 eV of the Fermi level it is lowest (0.35) at +0.85 eV."]}, "run_times": {"this_property": ["Our DFT code, r²SCAN single point with density of states, 2 runs (4 atoms, 8×8×8 k-mesh, 14×14×14 k-mesh for the density of states): 55 to 59 s each on 16 vCPUs (Intel Xeon).", "Of these, the runs added for the analysis of the shells (methods run: r²SCAN) used 16 vCPU-minutes.", "Of these, the runs added for the analysis of the Fermi level (methods run: r²SCAN) used 15 vCPU-minutes.", "A calculation may also rest on runs that weren't added for it."]}}